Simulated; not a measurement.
{"formula": "Pd2PtBi2", "space_group": "R-3m", "property": "optical response and colour of a metal", "method": {"name": "r²SCAN", "program": "dft", "known_error": "In our tests on 21 metals, its reflectance near 633 nm missed the measured one by 4 percentage points in the median, but by 19 to 28 in copper, TiN and AuAl₂, and in an earlier test by 38 in VN."}, "notes": ["The spectrum is that of independent particles, without local fields or spin–orbit coupling. The free electrons' damping isn't calculated, but taken as 0.1 eV. The transitions between bands are smeared by 0.1 eV, and their lifetimes, which would smooth peaks and dips, are left out.", "A reflectance is a flat surface's at normal incidence, and the colour is that of its mirror reflection in daylight. They and ε are means over polarisations. The film is free-standing and has that mean ε, and the sunlight is AM1.5G. The sphere is far smaller than the wavelength, and a value for a range is a mean over photon energy.", "The lowest plasmon is taken as the first energy at which ε₁ rises through zero with an ε₂ under 2, or under 5 if that zero is sharp. The strongest peak of energy loss can lie far higher. Over 8 eV ε₁ often grazes zero, so the plasmon can be many eV wide, and another zero could have counted. Its energy hasn't been tested against measurement."], "structure": {"cell": {"a": 4.191, "c": 20.957}, "sites": [["Pd", "6c", 0, 0, 0.1356], ["Pt", "3a", 0, 0, 0], ["Bi", "6c", 0, 0, 0.4061]], "relaxed_in": "r²SCAN", "starting_structure": "a calculated one from the Alexandria database"}, "values": {"unscreened_plasma_energy_of_free_electrons_eV": 6.07, "least_unscreened_plasma_energy_over_polarisations_eV": 5.42, "polarisation_of_plasmon_and_onset": "across c", "lowest_plasmon_eV": 11.18, "interband_onset_eV": null, "reflectance_percent": {"450 nm": 56, "550 nm": 63, "633 nm": 68, "650 nm": 68}, "permittivity_at_633_nm": {"ε1": -13, "ε2": 19}, "interband_ε2": {"0.5 eV": 104, "0.75 eV": 55, "1 eV": 36, "1.25 eV": 31, "1.5 eV": 27, "2 eV": 18, "3 eV": 12, "5 eV": 6.8}, "plasmonic_quality_−ε1/ε2_at_633_nm": 0.65, "colour_CIELAB": {"L*": 84, "a*": 1, "b*": 6, "C*": 6}, "sunlight_absorbed_by_an_opaque_piece_percent": 31, "daylight_through_a_10_nm_film_percent": 25, "width_of_hyperbolic_range_eV": 0.0, "absorption_of_a_small_sphere_in_water_um2_per_um3": {"400 to 700 nm": 17, "700 to 1350 nm": 4.0}, "mean_interband_ε2_from_800_to_2500_nm": 46}, "ground_state": {"method": "r²SCAN", "program": "dft", "energy_above_hull_meV_per_atom": 63, "magnetic_order": "none"}, "notes_on_the_results": {"notes": ["The free electrons' plasma energy is 6.07 eV (6.4 across c and 5.4 along c). The plasmon is given for light polarised across c, where the crystal conducts best. With the transitions between bands, the lowest plasmon lies at 11.18 eV, where that polarisation's ε₁ rises through zero and ε₂, with the free electrons' part, is 2.0.", "Up to 8 eV, the mean ε₂ of the transitions between bands has a local peak of 104 at 0.5 eV. For light polarised across c, the ε₂ of the transitions between bands is already over 1 at 0.3 eV, the lowest energy that is looked at, so no onset is given. A clear window, in which it stays under 1 just above the plasmon, is looked for only where the plasmon lies under 5 eV.", "At 633 nm, depending on the polarisation, it reflects 69% across c and 66% along c, a contrast of 3 points.", "The absorption of a small sphere of it in water has no strong, clear peak between 0.5 and 5 eV, but rises to 77 μm² per μm³ by 5 eV. The sphere's plasmon needs ε₁ near −3.5 and a small ε₂.", "The remaining notes are on the crystal's structure and ground state.", "The crystal's relaxation began in space group C2/m with 5 atoms in the primitive cell, and ended within 0.03 Å of the higher symmetry of space group R-3m."]}, "run_times": {"this_property": ["r²SCAN single point with independent-particle optics (5 atoms, 576 k-points, 288-point k-mesh for the optics, 90 bands, k·p interpolation between the k-points): 96 s on 4 vCPUs (AMD EPYC)."]}}